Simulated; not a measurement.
{"formula": "Ba3NiIr2O9", "space_group": "P6_3/mmc", "property": "magnetic ground state among collinear orders", "method": {"name": "r²SCAN+U (U = 2.4 eV on Ni)", "program": "dft", "known_error": "On oxides and halides with a U in our tests, it told rightly whether a magnet has a net moment or is an antiferromagnet in 158 of 184, missed measured ordered moments by 0.3 μB on average, and gave an order to 10 of 11 that really have none. Its competing phases and elements may have used one too. Put on one zero, their energies agreed within 0.13 meV per atom in nine of ten, but about one magnetic run in fifty ended in another state."}, "notes": ["The moments are spins alone, and a site's is that within a sphere whose radius is about 0.4 of its atom's shortest bond. That holds only a third to three quarters of a 4d or 5d ion's spin.", "A label such as O1 counts that element's sites, in the structure's order.", "The values with spin–orbit coupling rest on a further run, with no atom moved and the spins started along c. All the others leave it out.", "The magnetic orders were compared without spin–orbit coupling, which is strong on Ir, and can change which is lowest."], "caution": "Some of these results are doubtful; see the notes after them.", "values": {"magnetic_order": "ferromagnetic", "kind_of_order_is_decided_in_this_method": true, "net_moment_μB_per_formula_unit": 6.0, "magnetisation_T": 0.34, "site_moments_μB": {"Ni": 1.74, "Ir": 0.82, "O1": 0.12, "O2": 0.22}, "spin_polarisation_at_fermi_level_percent": -100, "whole_band_gap_of_the_insulating_spin_eV": 2.76, "with_spin_orbit": {"sizes_of_spin_moments_μB": {"Ni": 1.74, "Ir": 0.76, "O": 0.17}, "net_spin_moment_μB_per_formula_unit": 5.67}, "without_it_on_the_same_k_points": {"sizes_of_spin_moments_μB": {"Ni": 1.74, "Ir": 0.82, "O": 0.19}, "net_spin_moment_μB_per_formula_unit": 6.0}, "list_of_orders": [{"order": "parallel spins", "energy_meV_per_magnetic_atom": 0}, {"order": "spins opposed in none of the Ir–Ir pairs at 2.67 Å, 1/3 of the Ir–Ni pairs at 4.00 Å and 1/3 of the Ir–Ir pairs at 5.56 Å", "energy_meV_per_magnetic_atom": 9.3}, {"order": "spins opposed in none of the Ir–Ir pairs at 2.67 Å, 1/3 of the Ir–Ni pairs at 4.00 Å and 2/3 of the Ir–Ir pairs at 5.56 Å", "energy_meV_per_magnetic_atom": 15.5}, {"order": "Ir opposed to Ni (spins opposed in none of the Ir–Ir pairs at 2.67 Å, all of the Ir–Ni pairs at 4.00 Å and none of the Ir–Ir pairs at 5.56 Å)", "energy_meV_per_magnetic_atom": 27}]}, "structure": {"cell": {"a": 5.765, "c": 14.234}, "sites": [["Ba", "2b", 0, 0, 0.25], ["Ba", "4f", "1/3", "2/3", 0.0856], ["Ni", "2a", 0, 0, 0], ["Ir", "4f", "1/3", "2/3", 0.6563], ["O", "6h", 0.5139, 0.0278, 0.25], ["O", "12k", 0.1706, 0.3412, 0.5824]], "relaxed_in": "r²SCAN+U (U = 2.4 eV on Ni)", "starting_structure": "a calculated one from the Materials Project"}, "ground_state": {"method": "r²SCAN+U", "program": "dft", "energy_above_hull_meV_per_atom": 10}, "notes_on_the_results": {"notes": ["By their coarse meshes of k-points, the list's energies can be several meV off.", "The polarisation is averaged over about 0.1 eV, and is negative since it favours the minority spin.", "The pairs that O bridges at over 140° are Ir–O–Ni at 4.00 Å (178°).", "This is the lowest state found from 15 collinear starts. The list's distances and energies, per Ni or Ir atom, are from rougher runs with fewer k-points, on the structure relaxed from parallel spins. With the two compared states relaxed and with the full k-points, the best other state of short period lies 13.3 meV per Ni or Ir atom higher. An order that turns over less often, as with two layers up and two down, lies closer to parallel spins, at +8.4 meV per Ni or Ir atom with the full k-points, but isn't counted as the best other state. The list leaves out further states, from +19.7 up.", "The Ir ions lie on a symmetry axis and, by a rough count from the net moment, may have their d level partly filled. Uniform strains that split it led to no clearly lower state, but no run started from a Jahn–Teller distortion that alternates from ion to ion. So r²SCAN+U could have missed a gap that needs such a distortion, or an order of the orbitals or charges.", "The electrons with a U may settle in several states, and this is the lowest that a search found in this cell.", "It is a half-metal, with its gap in the majority spin.", "The crystal comes out as a metal with its U, which suits insulators: a U favours moments, and an order of charges or orbitals that would open a gap can be missed.", "Spin–orbit coupling takes the ground state's density of states at the Fermi level from 0.43 to 0.26 per eV per atom."]}}